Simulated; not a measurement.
{"formula": "Y3Al5O12", "space_group": "Ia-3d", "property": "orbital make-up of the electronic states", "method": {"name": "r²SCAN, with Löwdin's projections of the states", "program": "our DFT code", "known_error": "In our tests on 61 crystals, our DFT code and VASP agreed within 0.05 eV on a centre and 1 point on a share nine times in ten, but another choice of orbitals often changes a share by 10 to 60% of itself, and typically moves a centre by 0.1 eV, or by 0.3 for an early metal's d and 0.7 for a metal's p."}, "notes": ["Our DFT code projects the states on free atoms' orbitals, made orthogonal by Löwdin's method, and our own script averages over energy, so counts and shares are approximate.", "A shell's centre is the mean energy of the middle 80% of its filled states, over all its element's atoms, and its marks are the means around their 10% and 90% points. Its count includes its share of the bonds, so a formally empty shell has one too.", "What a shell has below the lowest energy that is counted, as in the 2s bands of N, O and F, is left out, so its count can be short.", "Energies are from the valence-band top, and states are counted down to −12 eV. A shell may have gaps between its marks, so its centre is a mean and needn't be a level. Weight in a distant band can pull a mark far out, and the centre too.", "The shares of the highest filled and the lowest empty state are means over any states that are degenerate with them. Those within 0.3 eV can differ, since a flatter band nearby can outweigh that state.", "The rest of the states lies in shells that aren't named, such as most elements' outer s, or in no orbital, as between the atoms. Most metals' empty p shells aren't projected on, so their neighbours' counts and shares take in part of that weight.", "The d shell of Y is wide enough to take in part of the neighbours' states, so its weight in the filled states can be too high.", "The remaining notes are on the crystal's structure and ground state.", "The gap in r²SCAN is typically 20 to 30% too narrow, by our tests."], "values": {"filled_shells": {"Y 4d": {"electrons_per_atom": 1.1, "centre_eV": -2.31, "lower_mark_eV": -4.5, "upper_mark_eV": -0.6}, "Al 3p": {"electrons_per_atom": 0.7, "centre_eV": -3.1, "lower_mark_eV": -4.5, "upper_mark_eV": -1.4}, "O 2p": {"electrons_per_atom": 5.1, "centre_eV": -1.88, "lower_mark_eV": -4.2, "upper_mark_eV": -0.4}}, "shares_within_0.3_eV_of_the_valence_band_top_percent": {"O 2p": 95, "Y 4d": 2, "Al 3p": 1, "the rest": 2}, "shares_within_0.3_eV_of_the_conduction_band_bottom_percent": {"Y 4d": 83, "O 2p": 10, "Al 3p": 3, "the rest": 4}, "shares_of_the_highest_filled_state_percent": {"O 2p": 97, "Y 4d": 1, "the rest": 2}, "shares_of_the_lowest_empty_state_percent": {"Y 4d": 84, "O 2p": 9, "Al 3p": 4, "the rest": 3}}, "structure": {"cell": {"a": 12.01}, "sites": [["Y", "24c", 0.125, 0, 0.25], ["Al", "16a", 0, 0, 0], ["Al", "24d", 0.375, 0, 0.25], ["O", "96h", 0.0307, 0.0504, 0.6489]], "relaxed_in": "r²SCAN", "starting_structure": "a measured one from the Crystallography Open Database"}, "ground_state": {"method": "r²SCAN", "program": "our DFT code", "energy_above_hull_meV_per_atom": 0, "magnetic_order": "none"}, "run_times": {"this_property": ["Our DFT code, r²SCAN single point with density of states (80 atoms, 3×3×3 k-mesh, 7×7×7 k-mesh for the density of states): 1.8 min on 16 vCPUs (Intel Xeon)."]}}